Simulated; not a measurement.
{"formula": "CuAlTeSe", "space_group": "Cc", "property": "point defect", "of": {"defect": "Fe on Cu's site"}, "method": {"name": "HSE06 supercell at one k-point, with the atoms held where r²SCAN left them after a search in PBEsol, and corrected for its size", "program": "VASP 6.6.1, with our DFT code for the band gap and the permittivities, and pydefect 0.10.1 for the correction", "known_error": "Twelve levels of V to Ni in five semiconductors, none an oxide or halide, lay 0.2 eV too near the valence band on average and up to 0.75."}, "notes": ["Charges from +3 to −3 were calculated, in a supercell of 48 atoms whose images lie 10.8 Å apart. There, at one mean-value k-point, away from Γ, VASP relaxed 39 defect structures with PBEsol, and then, with r²SCAN, the best at each charge that the defect held. A relaxation stops, often at its first step in the second functional, once it is predicted to gain under 4 meV more in the first or 8 meV in the second, and that gain is counted. One that runs out of steps may have up to 50 meV left. The size correction (after Kumagai and Oba) uses a static permittivity of 9.6 to 9.9 by axis.", "Where Fe has a partly filled d or f shell, its levels are less sure, since its structures and spins come from semilocal functionals, and a hybrid too can misplace such a shell.", "Only the nearest neighbours are listed, so longer bonds may be left out.", "The remaining notes are on the crystal's structure and ground state.", "r²SCAN puts Cu's and Ag's filled d levels too high, so such a compound's gap is typically 0.6 to 1.1 eV too narrow, and can close."], "structure": {"cell": {"a": 8.228, "b": 8.225, "c": 7.037, "beta": 124.99}, "sites": [["Cu", "4a", 0, 0.1375, 0], ["Al", "4a", 0.0245, 0.3869, 0.499], ["Te", "4a", 0.1355, 0.1218, 0.7498], ["Se", "4a", 0.1385, 0.3758, 0.2491]], "relaxed_in": "r²SCAN", "starting_structure": "a calculated one from the Open Quantum Materials Database"}, "values": {"host_band_gap_eV": 2.16, "stable_charges": [1, 0], "transition_levels": [{"charges": "+1/0", "above_valence_band_eV": 1.04, "below_conduction_band_eV": 1.12}]}, "ground_state": {"method": "r²SCAN", "program": "our DFT code", "energy_above_hull_meV_per_atom": 16, "magnetic_order": "none"}, "notes_on_the_results": {"notes": ["VASP then ran HSE06 on five of the defect's structures and on the perfect cell, with the atoms held. Those are the states that were stable in r²SCAN or might become so, with any other spin that lay lowest in PBEsol but that neither of the two could hold, and the hybrid hasn't tested any other charge. The valence-band top is the perfect cell's highest level, moved by r²SCAN's step from its k-point to the true top, and the gap of 2.2 eV is HSE06's by our DFT code. These values leave out spin–orbit coupling, which narrows the ground state's gap by 0.05 eV.", "As the Fermi level rises through the gap, the defect's charge goes from +1 to 0. (+1/0) lies 1.04 eV above the valence-band top and 1.12 eV below the conduction-band bottom. No negative state was found to be stable in the gap.", "Counting from the valence-band top, the study from r²SCAN's energies, in the same gap, has (+1/0) at 0.92 eV.", "At a charge of +1, with four unpaired electrons and 96% of the atoms' spin on one Fe, it has 2 Se at 2.47 Å and 2 Te at 2.65 Å, where Cu had 2 Se at 2.44 Å and 2 Te at 2.57 Å. At a charge of 0, with three unpaired electrons and 98% of the atoms' spin on one Fe, it has 2 Se at 2.46 Å and 2 Te at 2.61 Å, where Cu had 2 Se at 2.44 Å and 2 Te at 2.57 Å.", "In HSE06 some of the charge is in a band at a charge of +3 and +2, so those are left out."]}, "run_times": {"this_property": ["Our DFT code, r²SCAN single point (8 atoms, 60 k-points): 10 s on 4 vCPUs (Intel Xeon).", "Our DFT code, HSE06 single point with band energies (8 atoms, 60 k-points, bands at 3 k-points): 89 s on 16 vCPUs (Intel Xeon).", "Our DFT code, r²SCAN single point with band energies (8 atoms, 100 k-points, bands at 4 k-points): 20 s on 4 vCPUs (Intel Xeon).", "Our DFT code, r²SCAN DFPT Γ-point phonons, permittivity and Born charges with their ground state (8 atoms, 75 k-points, 320-point k-mesh for the density and further k-points of its own for the field's response): 83 s on 16 vCPUs (AMD EPYC).", "pydefect, finite-size charge corrections, 47 runs: 2 to 3 s each on 4 vCPUs, summing to 1.9 min.", "Its runs, timed or not, include those on the perfect crystal, and the semilocal search for the defect's structures."]}}